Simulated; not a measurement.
{"series": "X• + H₂O → X–OH + H (X is the site's own atom), at the dangling bond that H109 leaves in a stack of SiO₂ on relaxed Si₀.₇₅Ge₀.₂₅(001), and in stacks of the same bonding, by the channel's share of Ge", "what_changes": "the channel's share of Ge", "about": "These values are gathered from the members' own records, and the series may have further members that aren't given here. A pair of members is compared in the methods that have both. The methods disagree on it if two put it in opposite orders, each by more than any stated margin, and it's otherwise too close to tell if one is within that margin. Signs are counted likewise. A percentage is null where the mean size is within the margin. Agreement between methods doesn't show that they're right.", "quantities": [{"quantity": "the barrier from the start, in eV", "methods_and_checks": [{"for": ["25%: a dangling bond on Ge, backed by three Si, with Si₀.₇₅Ge₀.₂₅"], "about": "Plane-wave PAW DFT, with waves that fade out about a cutoff of 510 eV and end at 561, the one k-point (¼, ¼, ¼) and 0.01 eV of Gaussian smearing. A learned potential proposed each route, and r²SCAN and HSE06 each relaxed its ends and its elastic band, unless a member's note says otherwise. The other hybrids are single points on HSE06's path, and the other functionals on r²SCAN's. Each member has its own lowest route, so the partner atoms can differ, as well as what the series changes. A route has a start and an end. Each is this route's own local minimum, with the reactants or the products side by side, and their lowest form can lie well under it. A site alone was relaxed once from the clean stack's structure, with no search for lower forms. Against 10 measured activation energies of H₂'s reaction with dangling bonds and of the H's loss, with zero-point terms, HSE06 was 0.35 eV off on average (16% of their size). That missed our marks, but beat predicting no change between like cases. The others' mean misses were: HISS 0.36 eV (17%), r²SCAN 0.39 eV (18%). At the Si and Ge of a channel, its barriers counted from H₂ in the gas were on average 0.33 eV too low (21%), and its energies to free an H atom 0.48 eV too high (18%). Some of the measured barriers count from H₂ dissolved in the oxide, which could move that first error by 0.1 eV (6%) either way. Those are all in Si, SiGe, SiC or SiO₂, and no other material's, passivant's or step's energy was checked. On SiO₂ on relaxed Si₀.₇₅Ge₀.₂₅(001): The alloy's order has two planes of pure Si and two of half Ge in turn, which a trend with depth will follow."}, {"for": ["50%: a dangling bond on Ge, backed by two Si and one Ge, with Si₀.₅Ge₀.₅"], "about": "Plane-wave PAW DFT, with waves that fade out about a cutoff of 510 eV and end at 561, the one k-point (¼, ¼, ¼) and 0.01 eV of Gaussian smearing. A learned potential proposed each route, and r²SCAN and HSE06 each relaxed its ends and its elastic band, unless a member's note says otherwise. The other hybrids are single points on HSE06's path, and the other functionals on r²SCAN's. Each member has its own lowest route, so the partner atoms can differ, as well as what the series changes. A route has a start and an end. Each is this route's own local minimum, with the reactants or the products side by side, and their lowest form can lie well under it. A site alone was relaxed once from the clean stack's structure, with no search for lower forms. Against 10 measured activation energies of H₂'s reaction with dangling bonds and of the H's loss, with zero-point terms, HSE06 was 0.35 eV off on average (16% of their size). That missed our marks, but beat predicting no change between like cases. The others' mean misses were: HISS 0.36 eV (17%), r²SCAN 0.39 eV (18%). At the Si and Ge of a channel, its barriers counted from H₂ in the gas were on average 0.33 eV too low (21%), and its energies to free an H atom 0.48 eV too high (18%). Some of the measured barriers count from H₂ dissolved in the oxide, which could move that first error by 0.1 eV (6%) either way. Those are all in Si, SiGe, SiC or SiO₂, and no other material's, passivant's or step's energy was checked."}], "members": [{"member": "25%: a dangling bond on Ge, backed by three Si, with Si₀.₇₅Ge₀.₂₅", "note": "In HSE06 and r²SCAN the H that is given off ends bonded to Si15, and not as a free atom. In HSE06 the program warned that an end may lie above its minimum, which would make the barrier from it too low. In HSE06 the path dips at least 0.15 eV under its start on that side of the top, so the barrier from that dip is higher. In r²SCAN another route's start, with the reactants placed otherwise, lies 0.15 eV under this one's, so the barrier from there is that much higher.", "HSE06": 1.02, "HISS": 1.11, "LC-ωPBE": 1.01, "r²SCAN": 0.94, "r²SCAN+rVV10": 0.94, "RPBE": 0.95}, {"member": "50%: a dangling bond on Ge, backed by two Si and one Ge, with Si₀.₅Ge₀.₅", "note": "In HSE06 and r²SCAN the H that is given off ends bonded to Si15, and not as a free atom.", "HSE06": 1.28, "HISS": 1.41, "LC-ωPBE": 1.32, "r²SCAN": 1.18, "r²SCAN+rVV10": 1.18, "RPBE": 1.1}], "agreement": {"margin": 0.05, "all methods": {"on_each_member's_sign": {"agree": 2, "disagree": 0}, "on_each_pair's_order": {"agree": 1, "disagree": 0}}, "HISS against HSE06": {"on_each_member's_sign": {"agree": 2, "disagree": 0}, "on_each_pair's_order": {"agree": 1, "disagree": 0}, "mean_difference": 0.11, "mean_absolute_difference_as_percent_of_the_mean_size": 9.6, "mean_absolute_difference_in_changes_between_members_as_percent_of_their_mean_size": 15.4}, "LC-ωPBE against HSE06": {"on_each_member's_sign": {"agree": 2, "disagree": 0}, "on_each_pair's_order": {"agree": 1, "disagree": 0}, "mean_difference": 0.015, "mean_absolute_difference_as_percent_of_the_mean_size": 2.2, "mean_absolute_difference_in_changes_between_members_as_percent_of_their_mean_size": 19.2}, "r²SCAN against HSE06": {"on_each_member's_sign": {"agree": 2, "disagree": 0}, "on_each_pair's_order": {"agree": 1, "disagree": 0}, "mean_difference": -0.09, "mean_absolute_difference_as_percent_of_the_mean_size": 7.8, "mean_absolute_difference_in_changes_between_members_as_percent_of_their_mean_size": 7.7}, "r²SCAN+rVV10 against HSE06": {"on_each_member's_sign": {"agree": 2, "disagree": 0}, "on_each_pair's_order": {"agree": 1, "disagree": 0}, "mean_difference": -0.09, "mean_absolute_difference_as_percent_of_the_mean_size": 7.8, "mean_absolute_difference_in_changes_between_members_as_percent_of_their_mean_size": 7.7}, "RPBE against HSE06": {"on_each_member's_sign": {"agree": 2, "disagree": 0}, "on_each_pair's_order": {"agree": 1, "disagree": 0}, "mean_difference": -0.125, "mean_absolute_difference_as_percent_of_the_mean_size": 10.9, "mean_absolute_difference_in_changes_between_members_as_percent_of_their_mean_size": 42.3}}}, {"quantity": "the reverse barrier, in eV", "methods_and_checks": [{"for": ["25%: a dangling bond on Ge, backed by three Si, with Si₀.₇₅Ge₀.₂₅"], "about": "Plane-wave PAW DFT, with waves that fade out about a cutoff of 510 eV and end at 561, the one k-point (¼, ¼, ¼) and 0.01 eV of Gaussian smearing. A learned potential proposed each route, and r²SCAN and HSE06 each relaxed its ends and its elastic band, unless a member's note says otherwise. The other hybrids are single points on HSE06's path, and the other functionals on r²SCAN's. Each member has its own lowest route, so the partner atoms can differ, as well as what the series changes. A route has a start and an end. Each is this route's own local minimum, with the reactants or the products side by side, and their lowest form can lie well under it. A site alone was relaxed once from the clean stack's structure, with no search for lower forms. Against 10 measured activation energies of H₂'s reaction with dangling bonds and of the H's loss, with zero-point terms, HSE06 was 0.35 eV off on average (16% of their size). That missed our marks, but beat predicting no change between like cases. The others' mean misses were: HISS 0.36 eV (17%), r²SCAN 0.39 eV (18%). At the Si and Ge of a channel, its barriers counted from H₂ in the gas were on average 0.33 eV too low (21%), and its energies to free an H atom 0.48 eV too high (18%). Some of the measured barriers count from H₂ dissolved in the oxide, which could move that first error by 0.1 eV (6%) either way. Those are all in Si, SiGe, SiC or SiO₂, and no other material's, passivant's or step's energy was checked. On SiO₂ on relaxed Si₀.₇₅Ge₀.₂₅(001): The alloy's order has two planes of pure Si and two of half Ge in turn, which a trend with depth will follow."}, {"for": ["50%: a dangling bond on Ge, backed by two Si and one Ge, with Si₀.₅Ge₀.₅"], "about": "Plane-wave PAW DFT, with waves that fade out about a cutoff of 510 eV and end at 561, the one k-point (¼, ¼, ¼) and 0.01 eV of Gaussian smearing. A learned potential proposed each route, and r²SCAN and HSE06 each relaxed its ends and its elastic band, unless a member's note says otherwise. The other hybrids are single points on HSE06's path, and the other functionals on r²SCAN's. Each member has its own lowest route, so the partner atoms can differ, as well as what the series changes. A route has a start and an end. Each is this route's own local minimum, with the reactants or the products side by side, and their lowest form can lie well under it. A site alone was relaxed once from the clean stack's structure, with no search for lower forms. Against 10 measured activation energies of H₂'s reaction with dangling bonds and of the H's loss, with zero-point terms, HSE06 was 0.35 eV off on average (16% of their size). That missed our marks, but beat predicting no change between like cases. The others' mean misses were: HISS 0.36 eV (17%), r²SCAN 0.39 eV (18%). At the Si and Ge of a channel, its barriers counted from H₂ in the gas were on average 0.33 eV too low (21%), and its energies to free an H atom 0.48 eV too high (18%). Some of the measured barriers count from H₂ dissolved in the oxide, which could move that first error by 0.1 eV (6%) either way. Those are all in Si, SiGe, SiC or SiO₂, and no other material's, passivant's or step's energy was checked."}, {"for": ["75%: a dangling bond on Ge, backed by two Ge and one Si, with Si₀.₂₅Ge₀.₇₅"], "about": "Plane-wave PAW DFT, with waves that fade out about a cutoff of 510 eV and end at 561, the one k-point (¼, ¼, ¼) and 0.01 eV of Gaussian smearing. A learned potential proposed each route, and r²SCAN and HSE06 each relaxed its ends and its elastic band, unless a member's note says otherwise. The other hybrids are single points on HSE06's path, and the other functionals on r²SCAN's. Each member has its own lowest route, so the partner atoms can differ, as well as what the series changes. A route has a start and an end. Each is this route's own local minimum, with the reactants or the products side by side, and their lowest form can lie well under it. A site alone was relaxed once from the clean stack's structure, with no search for lower forms. Against 10 measured activation energies of H₂'s reaction with dangling bonds and of the H's loss, with zero-point terms, HSE06 was 0.35 eV off on average (16% of their size). That missed our marks, but beat predicting no change between like cases. The others' mean misses were: HISS 0.36 eV (17%), r²SCAN 0.39 eV (18%). At the Si and Ge of a channel, its barriers counted from H₂ in the gas were on average 0.33 eV too low (21%), and its energies to free an H atom 0.48 eV too high (18%). Some of the measured barriers count from H₂ dissolved in the oxide, which could move that first error by 0.1 eV (6%) either way. Those are all in Si, SiGe, SiC or SiO₂, and no other material's, passivant's or step's energy was checked. On SiO₂ on relaxed Si₀.₂₅Ge₀.₇₅(001): The alloy's order has two planes of pure Ge and two of half Ge in turn, which a trend with depth will follow."}], "members": [{"member": "25%: a dangling bond on Ge, backed by three Si, with Si₀.₇₅Ge₀.₂₅", "note": "In HSE06 and r²SCAN the H that is given off ends bonded to Si15, and not as a free atom. In HSE06 the program warned that an end may lie above its minimum, which would make the barrier from it too low. In HSE06 the path dips at least 0.15 eV under its start on that side of the top, so the barrier from that dip is higher. In r²SCAN another route's start, with the reactants placed otherwise, lies 0.15 eV under this one's, so the barrier from there is that much higher.", "HSE06": 0.69, "HISS": 0.87, "LC-ωPBE": 0.91, "r²SCAN": 0.68, "r²SCAN+rVV10": 0.67, "RPBE": 0.58}, {"member": "50%: a dangling bond on Ge, backed by two Si and one Ge, with Si₀.₅Ge₀.₅", "note": "In HSE06 and r²SCAN the H that is given off ends bonded to Si15, and not as a free atom.", "HSE06": 0.89, "HISS": 1.08, "LC-ωPBE": 1.16, "r²SCAN": 0.86, "r²SCAN+rVV10": 0.85, "RPBE": 0.71}, {"member": "75%: a dangling bond on Ge, backed by two Ge and one Si, with Si₀.₂₅Ge₀.₇₅", "note": "In HSE06 and r²SCAN the step between the relaxed ends differs from its name, as Ge3–O213 is bonded at both ends. In HSE06 and r²SCAN the H that is given off ends bonded to Si10, and not as a free atom. In HSE06 and r²SCAN an atom over 5 Å away moves by over 0.4 Å between the ends, so the energies may include a change in the stack itself. In r²SCAN another route's start, with the reactants placed otherwise, lies 0.52 eV under this one's, so the barrier from there is that much higher.", "HSE06": 0.83, "HISS": 1.02, "LC-ωPBE": 1.12, "r²SCAN": 0.78, "r²SCAN+rVV10": 0.76, "RPBE": 0.67}], "agreement": {"margin": 0.05, "all methods": {"on_each_member's_sign": {"agree": 3, "disagree": 0}, "on_each_pair's_order": {"agree": 2, "disagree": 0, "too_close_to_tell": 1}}, "HISS against HSE06": {"on_each_member's_sign": {"agree": 3, "disagree": 0}, "on_each_pair's_order": {"agree": 3, "disagree": 0}, "mean_difference": 0.187, "mean_absolute_difference_as_percent_of_the_mean_size": 23.2, "mean_absolute_difference_in_changes_between_members_as_percent_of_their_mean_size": 5.0}, "LC-ωPBE against HSE06": {"on_each_member's_sign": {"agree": 3, "disagree": 0}, "on_each_pair's_order": {"agree": 2, "disagree": 0, "too_close_to_tell": 1}, "mean_difference": 0.26, "mean_absolute_difference_as_percent_of_the_mean_size": 32.4, "mean_absolute_difference_in_changes_between_members_as_percent_of_their_mean_size": 35.0}, "r²SCAN against HSE06": {"on_each_member's_sign": {"agree": 3, "disagree": 0}, "on_each_pair's_order": {"agree": 3, "disagree": 0}, "mean_difference": -0.03, "mean_absolute_difference_as_percent_of_the_mean_size": 3.7, "mean_absolute_difference_in_changes_between_members_as_percent_of_their_mean_size": 20.0}, "r²SCAN+rVV10 against HSE06": {"on_each_member's_sign": {"agree": 3, "disagree": 0}, "on_each_pair's_order": {"agree": 3, "disagree": 0}, "mean_difference": -0.0433, "mean_absolute_difference_as_percent_of_the_mean_size": 5.4, "mean_absolute_difference_in_changes_between_members_as_percent_of_their_mean_size": 25.0}, "RPBE against HSE06": {"on_each_member's_sign": {"agree": 3, "disagree": 0}, "on_each_pair's_order": {"agree": 2, "disagree": 0, "too_close_to_tell": 1}, "mean_difference": -0.15, "mean_absolute_difference_as_percent_of_the_mean_size": 18.7, "mean_absolute_difference_in_changes_between_members_as_percent_of_their_mean_size": 35.0}}}, {"quantity": "the reaction energy, in eV", "methods_and_checks": [{"for": ["25%: a dangling bond on Ge, backed by three Si, with Si₀.₇₅Ge₀.₂₅"], "about": "Plane-wave PAW DFT, with waves that fade out about a cutoff of 510 eV and end at 561, the one k-point (¼, ¼, ¼) and 0.01 eV of Gaussian smearing. A learned potential proposed each route, and r²SCAN and HSE06 each relaxed its ends and its elastic band, unless a member's note says otherwise. The other hybrids are single points on HSE06's path, and the other functionals on r²SCAN's. Each member has its own lowest route, so the partner atoms can differ, as well as what the series changes. A route has a start and an end. Each is this route's own local minimum, with the reactants or the products side by side, and their lowest form can lie well under it. A site alone was relaxed once from the clean stack's structure, with no search for lower forms. Against 10 measured activation energies of H₂'s reaction with dangling bonds and of the H's loss, with zero-point terms, HSE06 was 0.35 eV off on average (16% of their size). That missed our marks, but beat predicting no change between like cases. The others' mean misses were: HISS 0.36 eV (17%), r²SCAN 0.39 eV (18%). At the Si and Ge of a channel, its barriers counted from H₂ in the gas were on average 0.33 eV too low (21%), and its energies to free an H atom 0.48 eV too high (18%). Some of the measured barriers count from H₂ dissolved in the oxide, which could move that first error by 0.1 eV (6%) either way. Those are all in Si, SiGe, SiC or SiO₂, and no other material's, passivant's or step's energy was checked. On SiO₂ on relaxed Si₀.₇₅Ge₀.₂₅(001): The alloy's order has two planes of pure Si and two of half Ge in turn, which a trend with depth will follow."}, {"for": ["50%: a dangling bond on Ge, backed by two Si and one Ge, with Si₀.₅Ge₀.₅"], "about": "Plane-wave PAW DFT, with waves that fade out about a cutoff of 510 eV and end at 561, the one k-point (¼, ¼, ¼) and 0.01 eV of Gaussian smearing. A learned potential proposed each route, and r²SCAN and HSE06 each relaxed its ends and its elastic band, unless a member's note says otherwise. The other hybrids are single points on HSE06's path, and the other functionals on r²SCAN's. Each member has its own lowest route, so the partner atoms can differ, as well as what the series changes. A route has a start and an end. Each is this route's own local minimum, with the reactants or the products side by side, and their lowest form can lie well under it. A site alone was relaxed once from the clean stack's structure, with no search for lower forms. Against 10 measured activation energies of H₂'s reaction with dangling bonds and of the H's loss, with zero-point terms, HSE06 was 0.35 eV off on average (16% of their size). That missed our marks, but beat predicting no change between like cases. The others' mean misses were: HISS 0.36 eV (17%), r²SCAN 0.39 eV (18%). At the Si and Ge of a channel, its barriers counted from H₂ in the gas were on average 0.33 eV too low (21%), and its energies to free an H atom 0.48 eV too high (18%). Some of the measured barriers count from H₂ dissolved in the oxide, which could move that first error by 0.1 eV (6%) either way. Those are all in Si, SiGe, SiC or SiO₂, and no other material's, passivant's or step's energy was checked."}], "members": [{"member": "25%: a dangling bond on Ge, backed by three Si, with Si₀.₇₅Ge₀.₂₅", "note": "In HSE06 and r²SCAN the H that is given off ends bonded to Si15, and not as a free atom. In HSE06 the program warned that an end may lie above its minimum, which would make the barrier from it too low. In HSE06 the path dips at least 0.15 eV under its start on that side of the top, so the barrier from that dip is higher. In r²SCAN another route's start, with the reactants placed otherwise, lies 0.15 eV under this one's, so the barrier from there is that much higher.", "HSE06": 0.33, "HISS": 0.24, "LC-ωPBE": 0.1, "r²SCAN": 0.26, "r²SCAN+rVV10": 0.28, "RPBE": 0.38}, {"member": "50%: a dangling bond on Ge, backed by two Si and one Ge, with Si₀.₅Ge₀.₅", "note": "In HSE06 and r²SCAN the H that is given off ends bonded to Si15, and not as a free atom.", "HSE06": 0.38, "HISS": 0.33, "LC-ωPBE": 0.16, "r²SCAN": 0.32, "r²SCAN+rVV10": 0.33, "RPBE": 0.39}], "agreement": {"margin": 0.05, "all methods": {"on_each_member's_sign": {"agree": 2, "disagree": 0}, "on_each_pair's_order": {"agree": 0, "disagree": 0, "too_close_to_tell": 1}}, "HISS against HSE06": {"on_each_member's_sign": {"agree": 2, "disagree": 0}, "on_each_pair's_order": {"agree": 0, "disagree": 0, "too_close_to_tell": 1}, "mean_difference": -0.07, "mean_absolute_difference_as_percent_of_the_mean_size": 19.7, "mean_absolute_difference_in_changes_between_members_as_percent_of_their_mean_size": null}, "LC-ωPBE against HSE06": {"on_each_member's_sign": {"agree": 2, "disagree": 0}, "on_each_pair's_order": {"agree": 0, "disagree": 0, "too_close_to_tell": 1}, "mean_difference": -0.225, "mean_absolute_difference_as_percent_of_the_mean_size": 63.4, "mean_absolute_difference_in_changes_between_members_as_percent_of_their_mean_size": null}, "r²SCAN against HSE06": {"on_each_member's_sign": {"agree": 2, "disagree": 0}, "on_each_pair's_order": {"agree": 0, "disagree": 0, "too_close_to_tell": 1}, "mean_difference": -0.065, "mean_absolute_difference_as_percent_of_the_mean_size": 18.3, "mean_absolute_difference_in_changes_between_members_as_percent_of_their_mean_size": null}, "r²SCAN+rVV10 against HSE06": {"on_each_member's_sign": {"agree": 2, "disagree": 0}, "on_each_pair's_order": {"agree": 0, "disagree": 0, "too_close_to_tell": 1}, "mean_difference": -0.05, "mean_absolute_difference_as_percent_of_the_mean_size": 14.1, "mean_absolute_difference_in_changes_between_members_as_percent_of_their_mean_size": null}, "RPBE against HSE06": {"on_each_member's_sign": {"agree": 2, "disagree": 0}, "on_each_pair's_order": {"agree": 0, "disagree": 0, "too_close_to_tell": 1}, "mean_difference": 0.03, "mean_absolute_difference_as_percent_of_the_mean_size": 8.5, "mean_absolute_difference_in_changes_between_members_as_percent_of_their_mean_size": null}}}, {"quantity": "the top's height over the separated reactants, with the site neutral, any molecule in the gas and any carrier at the band edge of the material that each member names, in eV", "methods_and_checks": [{"for": ["25%: a dangling bond on Ge, backed by three Si, with Si₀.₇₅Ge₀.₂₅"], "about": "Plane-wave PAW DFT, with waves that fade out about a cutoff of 510 eV and end at 561, the one k-point (¼, ¼, ¼) and 0.01 eV of Gaussian smearing. A learned potential proposed each route, and r²SCAN and HSE06 each relaxed its ends and its elastic band, unless a member's note says otherwise. The other hybrids are single points on HSE06's path, and the other functionals on r²SCAN's. Each member has its own lowest route, so the partner atoms can differ, as well as what the series changes. A route has a start and an end. Each is this route's own local minimum, with the reactants or the products side by side, and their lowest form can lie well under it. A site alone was relaxed once from the clean stack's structure, with no search for lower forms. Against 10 measured activation energies of H₂'s reaction with dangling bonds and of the H's loss, with zero-point terms, HSE06 was 0.35 eV off on average (16% of their size). That missed our marks, but beat predicting no change between like cases. The others' mean misses were: HISS 0.36 eV (17%), r²SCAN 0.39 eV (18%). At the Si and Ge of a channel, its barriers counted from H₂ in the gas were on average 0.33 eV too low (21%), and its energies to free an H atom 0.48 eV too high (18%). Some of the measured barriers count from H₂ dissolved in the oxide, which could move that first error by 0.1 eV (6%) either way. Those are all in Si, SiGe, SiC or SiO₂, and no other material's, passivant's or step's energy was checked. On SiO₂ on relaxed Si₀.₇₅Ge₀.₂₅(001): The alloy's order has two planes of pure Si and two of half Ge in turn, which a trend with depth will follow."}, {"for": ["50%: a dangling bond on Ge, backed by two Si and one Ge, with Si₀.₅Ge₀.₅"], "about": "Plane-wave PAW DFT, with waves that fade out about a cutoff of 510 eV and end at 561, the one k-point (¼, ¼, ¼) and 0.01 eV of Gaussian smearing. A learned potential proposed each route, and r²SCAN and HSE06 each relaxed its ends and its elastic band, unless a member's note says otherwise. The other hybrids are single points on HSE06's path, and the other functionals on r²SCAN's. Each member has its own lowest route, so the partner atoms can differ, as well as what the series changes. A route has a start and an end. Each is this route's own local minimum, with the reactants or the products side by side, and their lowest form can lie well under it. A site alone was relaxed once from the clean stack's structure, with no search for lower forms. Against 10 measured activation energies of H₂'s reaction with dangling bonds and of the H's loss, with zero-point terms, HSE06 was 0.35 eV off on average (16% of their size). That missed our marks, but beat predicting no change between like cases. The others' mean misses were: HISS 0.36 eV (17%), r²SCAN 0.39 eV (18%). At the Si and Ge of a channel, its barriers counted from H₂ in the gas were on average 0.33 eV too low (21%), and its energies to free an H atom 0.48 eV too high (18%). Some of the measured barriers count from H₂ dissolved in the oxide, which could move that first error by 0.1 eV (6%) either way. Those are all in Si, SiGe, SiC or SiO₂, and no other material's, passivant's or step's energy was checked."}, {"for": ["75%: a dangling bond on Ge, backed by two Ge and one Si, with Si₀.₂₅Ge₀.₇₅"], "about": "Plane-wave PAW DFT, with waves that fade out about a cutoff of 510 eV and end at 561, the one k-point (¼, ¼, ¼) and 0.01 eV of Gaussian smearing. A learned potential proposed each route, and r²SCAN and HSE06 each relaxed its ends and its elastic band, unless a member's note says otherwise. The other hybrids are single points on HSE06's path, and the other functionals on r²SCAN's. Each member has its own lowest route, so the partner atoms can differ, as well as what the series changes. A route has a start and an end. Each is this route's own local minimum, with the reactants or the products side by side, and their lowest form can lie well under it. A site alone was relaxed once from the clean stack's structure, with no search for lower forms. Against 10 measured activation energies of H₂'s reaction with dangling bonds and of the H's loss, with zero-point terms, HSE06 was 0.35 eV off on average (16% of their size). That missed our marks, but beat predicting no change between like cases. The others' mean misses were: HISS 0.36 eV (17%), r²SCAN 0.39 eV (18%). At the Si and Ge of a channel, its barriers counted from H₂ in the gas were on average 0.33 eV too low (21%), and its energies to free an H atom 0.48 eV too high (18%). Some of the measured barriers count from H₂ dissolved in the oxide, which could move that first error by 0.1 eV (6%) either way. Those are all in Si, SiGe, SiC or SiO₂, and no other material's, passivant's or step's energy was checked. On SiO₂ on relaxed Si₀.₂₅Ge₀.₇₅(001): The alloy's order has two planes of pure Ge and two of half Ge in turn, which a trend with depth will follow."}], "members": [{"member": "25%: a dangling bond on Ge, backed by three Si, with Si₀.₇₅Ge₀.₂₅", "note": "In HSE06 and r²SCAN the H that is given off ends bonded to Si15, and not as a free atom. In HSE06 the program warned that an end may lie above its minimum, which would make the barrier from it too low. In HSE06 the path dips at least 0.15 eV under its start on that side of the top, so the barrier from that dip is higher. In r²SCAN another route's start, with the reactants placed otherwise, lies 0.15 eV under this one's, so the barrier from there is that much higher.", "HSE06": 1.18, "HISS": 1.27, "LC-ωPBE": 1.24, "r²SCAN": 0.89, "r²SCAN+rVV10": 0.69, "RPBE": 1.46}, {"member": "50%: a dangling bond on Ge, backed by two Si and one Ge, with Si₀.₅Ge₀.₅", "note": "In HSE06 and r²SCAN the H that is given off ends bonded to Si15, and not as a free atom.", "HSE06": 1.27, "HISS": 1.39, "LC-ωPBE": 1.36, "r²SCAN": 0.98, "r²SCAN+rVV10": 0.78, "RPBE": 1.48}, {"member": "75%: a dangling bond on Ge, backed by two Ge and one Si, with Si₀.₂₅Ge₀.₇₅", "note": "In HSE06 and r²SCAN the step between the relaxed ends differs from its name, as Ge3–O213 is bonded at both ends. In HSE06 and r²SCAN the H that is given off ends bonded to Si10, and not as a free atom. In HSE06 and r²SCAN an atom over 5 Å away moves by over 0.4 Å between the ends, so the energies may include a change in the stack itself. In r²SCAN another route's start, with the reactants placed otherwise, lies 0.52 eV under this one's, so the barrier from there is that much higher.", "HSE06": 1.13, "HISS": 1.23, "LC-ωPBE": 1.22, "r²SCAN": 0.83, "r²SCAN+rVV10": 0.62, "RPBE": 1.42}], "agreement": {"margin": 0.05, "all methods": {"on_each_member's_sign": {"agree": 3, "disagree": 0}, "on_each_pair's_order": {"agree": 1, "disagree": 0, "too_close_to_tell": 2}}, "HISS against HSE06": {"on_each_member's_sign": {"agree": 3, "disagree": 0}, "on_each_pair's_order": {"agree": 2, "disagree": 0, "too_close_to_tell": 1}, "mean_difference": 0.103, "mean_absolute_difference_as_percent_of_the_mean_size": 8.7, "mean_absolute_difference_in_changes_between_members_as_percent_of_their_mean_size": 21.4}, "LC-ωPBE against HSE06": {"on_each_member's_sign": {"agree": 3, "disagree": 0}, "on_each_pair's_order": {"agree": 2, "disagree": 0, "too_close_to_tell": 1}, "mean_difference": 0.08, "mean_absolute_difference_as_percent_of_the_mean_size": 6.7, "mean_absolute_difference_in_changes_between_members_as_percent_of_their_mean_size": 21.4}, "r²SCAN against HSE06": {"on_each_member's_sign": {"agree": 3, "disagree": 0}, "on_each_pair's_order": {"agree": 2, "disagree": 0, "too_close_to_tell": 1}, "mean_difference": -0.293, "mean_absolute_difference_as_percent_of_the_mean_size": 24.6, "mean_absolute_difference_in_changes_between_members_as_percent_of_their_mean_size": 7.1}, "r²SCAN+rVV10 against HSE06": {"on_each_member's_sign": {"agree": 3, "disagree": 0}, "on_each_pair's_order": {"agree": 2, "disagree": 0, "too_close_to_tell": 1}, "mean_difference": -0.497, "mean_absolute_difference_as_percent_of_the_mean_size": 41.6, "mean_absolute_difference_in_changes_between_members_as_percent_of_their_mean_size": 14.3}, "RPBE against HSE06": {"on_each_member's_sign": {"agree": 3, "disagree": 0}, "on_each_pair's_order": {"agree": 1, "disagree": 0, "too_close_to_tell": 2}, "mean_difference": 0.26, "mean_absolute_difference_as_percent_of_the_mean_size": 21.8, "mean_absolute_difference_in_changes_between_members_as_percent_of_their_mean_size": 57.1}}}]}